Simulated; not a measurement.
{"formula": "RbNiBr3", "space_group": "P6_3/mmc", "property": "lattice thermal conductivity", "of": {"temperature_K": 600}, "method": {"name": "the phonons' Boltzmann equation with three-phonon, four-phonon and isotope scattering but none by spins, and wave-like tunnelling between branches, on forces from r²SCAN+U+rVV10", "program": "The DFT code, phono3py 4.13 and FourPhonon 1.3, with our own scripts for the force constants", "known_error": "In our tests near 300 K, some in PBEsol, crystals that were too anharmonic for this method or had imaginary modes came out at 0.3 to 4 times the measured value."}, "notes": ["Wavevectors q are in the reciprocal axes of the conventional cell.", "The remaining notes are on the crystal's structure and ground state.", "In our tests on five chlorides and bromides, the gap in r²SCAN with a U was up to 1.5 eV too narrow.", "r²SCAN+U+rVV10 can choose the wrong magnetic order, or give one to a crystal that really has none."], "caution": "Some of these results are doubtful; see the notes after them.", "structure": {"cell": {"a": 7.283, "c": 6.185}, "sites": [["Rb", "2c", "1/3", "2/3", 0.25], ["Ni", "2a", 0, 0, 0], ["Br", "6h", 0.8385, 0.677, 0.25]], "relaxed_in": "r²SCAN+U+rVV10 (U = 2.4 eV on Ni)", "starting_structure": "a measured one from the Crystallography Open Database"}, "values": {"conductivity_W_per_m_K": null}, "ground_state": {"method": "r²SCAN+U+rVV10", "program": "dft", "energy_above_hull_meV_per_atom": 0, "magnetic_order": "antiferromagnetic"}, "notes_on_the_results": {"notes": ["The conductivity isn't settled, since in displacements as large as thermal motion's at 600 K the cubic forces are 35.1% of the harmonic ones, and we trust force constants of the lattice at rest only up to 30%. The fitted force constants give no imaginary phonon.", "Its phonons' widths are on average 22.7% of their frequencies, counting none as over 100%, where we trust this perturbation theory only up to 8%. Without four-phonon scattering, whose calculated rates are unsure once they are so high, the mean width would be 13.9%. The solution itself came to 0.40 W/(m K), as a mean over directions. That and the figures below may be far off, and count as no values. In our tests, crystals that were too anharmonic mostly came out at 0.4 to 0.9 times their measured conductivities, but CuI at 4 times. The force constants were fitted to the forces in 34 randomly displaced supercells, with Born charges found by perturbation theory with PBEsol+U, on the crystal as relaxed in that, with a U of 6.2 eV on Ni.", "By direction, the solution came to 0.22 W/(m K) in the plane of a and b, and 0.76 along c.", "The forces are those of the antiferromagnetic state that was calculated, at 0 K. Its spins then have less symmetry than the crystal, so the fit averages the force constants over their domains, and misses the harmonic forces by 0.7%. Heat that the spins carry is left out, and so is their scattering of phonons. That scattering would lower the lattice's part, above all where the spins are disordered. In our test at 300 K, MnF₂, MnO and MnTe, and NiO and Fe₂O₃ with a U, came out at 0.7 to 1.4 times their measured conductivities, but Cr₂O₃ at 3.4 times.", "The heat capacity is 1.45 MJ/(m³ K). In displacements as large as classical thermal motion's, the cubic forces are 35% of the harmonic ones. The strongest bonds set that figure, which says little of a loosely held atom. Over all the modes, most of which carry little heat, the phonons' widths are on average 22.7% of their frequencies, and would be 13.9% without four-phonon scattering. Four-phonon collisions make 31% of the scattering of those that carry the heat.", "Half of the heat is carried by phonons below 66 cm⁻¹, and nine tenths below 168, in a spectrum that reaches 226 and whose widest gap runs from 135 to 147. Half is carried by free paths of over 1.5 nm, in modes that hold 3.8% of the heat capacity. Half is carried by phonons that are faster than 1.8 km/s, and half by those that live longer than 0.72 ps. These medians follow whichever modes still carry the heat, so more scattering can raise them. Those figures are of the mean over directions. In the worst one, half of the heat is carried by modes that hold 0.29% of the heat capacity, and the carriers' velocities have a median component that way of 1.4 km/s, and their lifetimes a median of 2.0 ps. In the best, those are 3.6%, 1.8 km/s and 0.59 ps.", "By frequency, in steps of 20 cm⁻¹ from zero, the shares of the heat are 28, 15, 6, 12, 14, 9, 2, 1, 7 and 3%, with 2% above 200. By branch, counted from the lowest at each wavevector, the first 6 carry 20, 13, 11, 1, 1 and 2%, and the other 24 together 52%.", "These are the 8 modes with the largest shares of the heat on this mesh of 891 wavevectors, each with its number of equivalent wavevectors, its frequency, speed and lifetime, and their joint share: branch 3 at q = (1/9, 0, 0), ×6, 17 cm⁻¹, 2.9 km/s, 6.5 ps, 3.7%; branch 2 at q = (1/9, 0, 0), ×6, 10 cm⁻¹, 1.6 km/s, 13 ps, 2.3%; branch 3 at q = (1/9, 0, 1/11), ×12, 19 cm⁻¹, 2.4 km/s, 3.3 ps, 2.3%; branch 1 at q = (2/9, 1/9, 1/11), ×24, 18 cm⁻¹, 3.2 km/s, 1.3 ps, 2.2%; branch 1 at q = (2/9, 0, 1/11), ×12, 17 cm⁻¹, 3.1 km/s, 2.0 ps, 1.9%; branch 1 at q = (1/3, 1/9, 1/11), ×24, 19 cm⁻¹, 3.4 km/s, 0.89 ps, 1.7%; branch 1 at q = (1/9, 1/9, 1/11), ×12, 17 cm⁻¹, 3.1 km/s, 1.6 ps, 1.6%; branch 1 at q = (1/9, 0, 1/11), ×12, 10 cm⁻¹, 1.6 km/s, 4.4 ps, 1.3%. The modes nearest Γ also stand for the longer waves that the mesh misses, so their shares, and those of the lowest frequencies, depend on the mesh. The four-phonon rates are sampled at random, so the lifetime and share of a mode that is scattered mostly that way can be far off.", "It would be 45% higher without four-phonon scattering, the same with one isotope of each element, and 2% lower by relaxation times, which treat every collision as resisting the flow. Tunnelling between modes gives 33% of it, or 0.13 W/(m K), which is left out of the shares of the heat above. Our own correction for the longest sound waves, which phono3py's mesh samples poorly, gives 4% of the conductivity. In grains of 100 nm, whose walls scatter every phonon, it is 0.39 W/(m K), or 98% as much. That includes 0.13 W/(m K) of tunnelling, which was calculated again with the walls' scattering added to the modes' widths. Of the heat in those grains, tunnelling aside, half is carried below 68 cm⁻¹ and nine tenths below 169, and the lowest three branches carry 42%. With tunnelling, the conductivity within such a grain is 0.22 W/(m K) along a, 0.22 along b and 0.75 along c. Tunnelling isn't calculated again for the mean values without four-phonon scattering and with one isotope of each element, but is held at 0.13 W/(m K).", "By the fitted force constants, the lowest optical mode at Γ is 31 cm⁻¹, moving the atoms mostly perpendicular to c, with 100% of its kinetic energy on Br; and the lowest mode of the waves that double the cell, at M, is 7 cm⁻¹, moving the atoms mostly along c, with 80% of its kinetic energy on Br and 18% on Ni. Under 40 cm⁻¹ the fit can be off by tens of cm⁻¹, and can hide a weak instability. A mode can be low because its atoms are heavy, so these shares needn't show which atom is held most loosely.", "At 600 K its phonons are strongly damped. Heat then also shifts their frequencies, which is left out, and can change the value by a third or more.", "In its harmonic spectrum, by frozen waves, a mode at Γ or on the zone's boundary is too soft, beside the calculation's noise, to be sure of its frequency or that it's real."]}, "run_times": {"this_property": ["Drawing of randomly displaced supercells: 1 s on 4 vCPUs (AMD EPYC).", "r²SCAN+U+rVV10 single point, 38 runs (spin-polarised): from 11 s (60 atoms, 2 k-points) to 2.0 min (100 atoms, 6 k-points) on 16 vCPUs (AMD EPYC), summing to 23 min.", "PBEsol+U single point (20 atoms, 18 k-points, spin-polarised): 17 s on 4 vCPUs (AMD EPYC).", "PBEsol+U single point (20 atoms, 90 k-points, spin-polarised): 14 s on 16 vCPUs (AMD EPYC).", "PBEsol+U relaxation (20 atoms, 18 k-points, spin-polarised, 5 steps): 13 s on 16 vCPUs (AMD EPYC).", "PBEsol+U single point with band energies, 2 runs (20 atoms, 90 k-points, spin-polarised): 24 s (bands at 27 k-points) and 27 s (bands at 58 k-points) on 16 vCPUs (AMD EPYC).", "PBEsol+U DFPT permittivity and Born charges with their ground state (20 atoms, 36 k-points, 144-point k-mesh for the field's response in a reduced basis, spin-polarised): 5.6 min on 16 vCPUs (AMD EPYC).", "phono3py and FourPhonon, phonon Boltzmann transport with three-phonon scattering and randomly sampled four-phonon processes, after a fit of force constants to given forces (10 atoms, 891 three-phonon q-points): 2.3 min on 16 vCPUs (AMD EPYC).", "Together these used 8.6 vCPU-hours."]}}